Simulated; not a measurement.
{"formula": "ScCu4Sn", "space_group": "F-43m", "property": "optical response and colour of a metal", "method": {"name": "r²SCAN", "program": "dft", "known_error": "In our tests on 21 metals, its reflectance near 633 nm missed the measured one by 4 percentage points in the median, but by 19 to 28 in copper, TiN and AuAl₂, and in an earlier test by 38 in VN."}, "notes": ["The spectrum is that of independent particles, without local fields or spin–orbit coupling. The free electrons' damping isn't calculated, but taken as 0.1 eV. The transitions between bands are smeared by 0.1 eV, and their lifetimes, which would smooth peaks and dips, are left out.", "A reflectance is a flat surface's at normal incidence, and the colour is that of its mirror reflection in daylight. They and ε are means over polarisations. The film is free-standing and has that mean ε, and the sunlight is AM1.5G. The sphere is far smaller than the wavelength, and a value for a range is a mean over photon energy.", "r²SCAN puts the filled d bands of Cu too high, so any transitions from them begin too low, in a true metal by some tenths of an eV.", "The lowest plasmon is taken as the first energy at which ε₁ rises through zero with an ε₂ under 2, or under 5 if that zero is sharp. The strongest peak of energy loss can lie far higher. Over 8 eV ε₁ often grazes zero, so the plasmon can be many eV wide, and another zero could have counted. Its energy hasn't been tested against measurement."], "values": {"unscreened_plasma_energy_of_free_electrons_eV": 4.02, "lowest_plasmon_eV": 14.08, "interband_onset_eV": null, "reflectance_percent": {"450 nm": 62, "550 nm": 69, "633 nm": 74, "650 nm": 75}, "permittivity_at_633_nm": {"ε1": -21, "ε2": 31}, "interband_ε2": {"0.5 eV": 21, "0.75 eV": 20, "1 eV": 11, "1.25 eV": 19, "1.5 eV": 90, "2 eV": 28, "3 eV": 12, "5 eV": 7.7}, "plasmonic_quality_−ε1/ε2_at_633_nm": 0.68, "colour_CIELAB": {"L*": 87, "a*": 0, "b*": 7, "C*": 7}, "sunlight_absorbed_by_an_opaque_piece_percent": 36, "daylight_through_a_10_nm_film_percent": 17, "absorption_of_a_small_sphere_in_water_um2_per_um3": {"400 to 700 nm": 14, "700 to 1350 nm": 1.8}, "mean_interband_ε2_from_800_to_2500_nm": 28}, "structure": {"cell": {"a": 7.041}, "sites": [["Sc", "4a", 0, 0, 0], ["Cu", "16e", 0.6255, 0.6255, 0.6255], ["Sn", "4c", 0.25, 0.25, 0.25]], "relaxed_in": "r²SCAN", "starting_structure": "a calculated one from the Materials Project"}, "ground_state": {"method": "r²SCAN", "program": "dft", "energy_above_hull_meV_per_atom": 98, "magnetic_order": "none"}, "notes_on_the_results": {"notes": ["The mean ε₁ first rises through zero at 0.73 eV, but with an ε₂ of 24 that is too damped to count as a plasmon. The lowest zero that is sharp, or has little loss, is the plasmon at 14.08 eV.", "Up to 8 eV, the mean ε₂ of the transitions between bands has a local peak of 84 at 1.6 eV. It is already over 1 at 0.3 eV, the lowest energy that is looked at, so no onset is given. A clear window, in which it stays under 1 just above the plasmon, is looked for only where the plasmon lies under 5 eV.", "The absorption of a small sphere of it in water has no strong, clear peak between 0.5 and 5 eV, but rises to 68 μm² per μm³ by 5 eV. The sphere's plasmon needs ε₁ near −3.5 and a small ε₂."]}, "run_times": {"this_property": ["r²SCAN single point with independent-particle optics (6 atoms, 9×9×9 k-mesh, 33 empty bands): 4.3 min on 4 vCPUs (AMD EPYC)."]}}